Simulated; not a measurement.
{"formula": "MnGa2S4", "space_group": "I-4", "property": "Raman spectrum", "method": {"name": "harmonic modes at Γ, from force constants by displacements in r²SCAN, and Born charges and Raman tensors by perturbation theory in PBEsol, with Placzek's formula for a powder's areas at 532 nm and 300 K, off resonance", "program": "The DFT code, with our own scripts for the modes, their symmetries and their areas", "known_error": "In our tests on 11 magnets with a gap, ten of them with a U, half of 62 measured Raman lines were met within 1.2%, and nine in ten within 3.8%."}, "notes": ["Strongest means of largest area. Widths aren't calculated, and a narrow line may stand taller.", "At third order the DFT code takes a magnet only in a GGA without a U, whose gap is usually far too narrow, and the response may then be several times too large. So the lines' areas, the permittivity and any longitudinal frequency are unsettled, and nothing that rests on them counts as a value.", "Only a few kinds of bond are examined in naming a mode's motion, so it may also stretch others.", "The magnetic order has less symmetry than the atoms, and the modes are averaged over its domains, so any splitting that it causes is left out.", "Scattering by magnons is left out.", "The remaining notes are on the crystal's structure and ground state.", "r²SCAN can choose the wrong magnetic order, or give one to a crystal that really has none."], "caution": "Some of these results are doubtful; see the notes after them.", "structure": {"cell": {"a": 5.457, "c": 10.281}, "sites": [["Mn", "2a", 0, 0, 0], ["Ga", "2b", 0, 0, 0.5], ["Ga", "2c", 0, 0.5, 0.25], ["S", "8g", 0.2394, 0.24, 0.369]], "relaxed_in": "r²SCAN", "starting_structure": "a calculated one from the Materials Project"}, "values": {"lines_allowed_by_symmetry": 13, "strongest_line_cm-1": null, "strongest_line_percent_of_area": null, "strongest_line_efficiency_1e-9_per_cm_per_sr": null, "total_efficiency_1e-9_per_cm_per_sr": null, "lines": [{"frequency_cm-1": 106, "symmetry": "E", "area_percent_of_strongest": null, "kinetic_energy_and_motion": "S 43%, Mn 33%, Ga 25%"}, {"frequency_cm-1": 113, "symmetry": "B", "area_percent_of_strongest": null, "kinetic_energy_and_motion": "Mn 52%, Ga 33%, S 15%"}, {"frequency_cm-1": 137, "symmetry": "E", "area_percent_of_strongest": null, "kinetic_energy_and_motion": "Ga 62%, S 27%"}, {"frequency_cm-1": 162, "symmetry": "B", "area_percent_of_strongest": null, "kinetic_energy_and_motion": "Ga 58%, S 42%"}, {"frequency_cm-1": 214, "symmetry": "A", "area_percent_of_strongest": null, "kinetic_energy_and_motion": "S 100%"}, {"frequency_cm-1": 262, "symmetry": "E", "area_percent_of_strongest": null, "kinetic_energy_and_motion": "S 46%, Mn 36%, Ga 18%; stretches Mn–S"}, {"frequency_cm-1": 271, "symmetry": "B", "area_percent_of_strongest": null, "kinetic_energy_and_motion": "S 39%, Ga 35%, Mn 27%; stretches Mn–S"}, {"frequency_cm-1": 302, "symmetry": "A", "area_percent_of_strongest": null, "kinetic_energy_and_motion": "S 100%"}, {"frequency_cm-1": 323, "symmetry": "E", "area_percent_of_strongest": null, "kinetic_energy_and_motion": "S 63%, Ga 34%; stretches Ga–S"}, {"frequency_cm-1": 333, "symmetry": "B", "area_percent_of_strongest": null, "kinetic_energy_and_motion": "S 82%, Ga 16%; stretches Ga–S"}, {"frequency_cm-1": 353, "symmetry": "A", "area_percent_of_strongest": null, "kinetic_energy_and_motion": "S 100%; stretches Ga–S"}, {"frequency_cm-1": 354, "symmetry": "E", "area_percent_of_strongest": null, "kinetic_energy_and_motion": "S 81%, Ga 19%; stretches Ga–S"}, {"frequency_cm-1": 356, "symmetry": "B", "area_percent_of_strongest": null, "kinetic_energy_and_motion": "S 83%; stretches Ga–S"}], "optical_modes_by_where_symmetry_allows_them": {"Raman": "3A", "Raman and infrared": "5B + 5E"}, "mean_electronic_permittivity_in_PBEsol": null}, "ground_state": {"method": "r²SCAN", "program": "dft", "energy_above_hull_meV_per_atom": 0, "magnetic_order": "antiferromagnetic"}, "notes_on_the_results": {"notes": ["By the unsettled areas, the line of largest area, at 302 cm⁻¹ and of symmetry A, has an efficiency of 2980 × 10⁻⁹ per cm and steradian, and 62% of the area of all the transverse lines. Together, they have 4811 × 10⁻⁹ per cm and steradian.", "In the vibration at 302 cm⁻¹, with the largest move of an atom taken as 0.1 Å, the first-order changes of length include +0.04 to +0.06 Å for Ga–S (2.28 to 2.29 Å long) and −0.09 Å for Mn–S (2.42 Å long).", "With a least direct gap of only 1.69 eV in PBEsol, the Raman strengths are rough, and in our test a gap of 1.2 eV gave ZnO the wrong strongest line. They grow fast as a gap narrows, so any error in the gap shows in them, and a laser of 2.33 eV that is near the real gap, or above it, gives other strengths, by resonance.", "Polar modes are given at their transverse frequencies, with only the Raman area that is scattered within about 15 cm⁻¹ of those. Their longitudinal and oblique waves scatter at other frequencies, up to 378 cm⁻¹, and are left out of the lines, the total and the shares.", "A separate calculation of its harmonic spectrum, by frozen waves, found no imaginary mode at its own wavevectors.", "The remaining notes are on the crystal's structure and ground state.", "Without a U, the gap in r²SCAN of a compound with moments on an open d shell can be several times too narrow."]}, "run_times": {"this_property": ["r²SCAN finite-difference Γ-point phonons with their ground state (14 atoms, 60 k-points, spin-polarised): 20 min on 16 vCPUs (AMD EPYC).", "PBEsol single point, 3 runs (14 atoms, spin-polarised): from 11 s (32 k-points) to 22 s (60 k-points) on 4 vCPUs (AMD EPYC), summing to 47 s.", "PBEsol single point (14 atoms, 140 k-points, spin-polarised): 17 s on 16 vCPUs (AMD EPYC).", "PBEsol DFPT Raman tensors and χ⁽²⁾ with their ground state (14 atoms, 60 k-points, 480-point k-mesh for the field's response in a reduced basis, spin-polarised): 2.4 h on 32 vCPUs (AMD EPYC).", "PBEsol DFPT permittivity and Born charges with their ground state (14 atoms, 60 k-points, further k-points of its own for the field's response, spin-polarised): 44 s on 16 vCPUs (AMD EPYC).", "PBEsol single point with band energies, 2 runs (14 atoms, 140 k-points, spin-polarised): 23 s (bands at 51 k-points) and 36 s (bands at 101 k-points) on 16 vCPUs (AMD EPYC).", "Together these used 83 vCPU-hours."]}}